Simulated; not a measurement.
{"formula": "PbInNpBr6", "space_group": "P-31c", "property": "magnetic ground state among collinear orders", "method": {"name": "r²SCAN+rVV10", "program": "dft", "known_error": "On compounds of Ce, Yb and the actinides in our tests, it told rightly whether a magnet has a net moment or is an antiferromagnet in 29 of 41, and gave moments to 30 of 43 that have no magnetic order."}, "notes": ["The moments are spins alone, and a site's is that within a sphere whose radius is about 0.4 of its atom's shortest bond.", "The values with spin–orbit coupling rest on a further run, with no atom moved and the spins started along c. All the others leave it out. A small change in an actinide's spin doesn't show that the coupling matters little.", "A partly filled 5f shell has several states in r²SCAN, and a calculation can end in one that is up to 0.1 eV per atom above the lowest, with another gap and another ranking of the magnetic orders.", "The moments on neptunium are the spins alone, without the orbital moment, which opposes the spin and is usually as large or larger. The real moments on neptunium, and their order, may be quite different, or they may vanish.", "r²SCAN puts the filled 5f levels of neptunium too high and the empty ones too low, so the real gap may be much wider than r²SCAN's, as it was by 1.5 to 2 eV in our tests of three dioxides.", "With spin–orbit coupling a gap in r²SCAN+rVV10 is usually too narrow, so it needn't be nearer the real one than the gap without."], "caution": "Some of these results are doubtful; see the notes after them.", "structure": {"cell": {"a": 7.604, "c": 13.546}, "sites": [["Pb", "2c", "1/3", "2/3", 0.25], ["In", "2b", 0, 0, 0], ["Np", "2d", "2/3", "1/3", 0.25], ["Br", "12i", 0.0126, 0.3703, 0.625]], "relaxed_in": "r²SCAN+rVV10", "starting_structure": "a calculated one from the Alexandria database"}, "values": {"magnetic_order": "antiferromagnetic", "kind_of_order_is_decided_in_this_method": false, "net_moment_μB_per_formula_unit": 0.0, "site_moments_μB": {"Np": [3.76, -3.76]}, "with_spin_orbit": {"sizes_of_spin_moments_μB": {"Np": 3.63}}, "without_it_on_the_same_k_points": {"sizes_of_spin_moments_μB": {"Np": 3.76}}, "list_of_orders_from_another_structure_or_filling": null}, "ground_state": {"method": "r²SCAN+rVV10", "program": "dft", "energy_above_hull_meV_per_atom": 71}, "notes_on_the_results": {"notes": ["The magnetic order is undecided, since the lowest states are too close to rank with confidence. One of them has a net moment of 4.0 μB per formula unit, and the values are for another. Spins are parallel out to 7.60 Å, and opposed in all of the Np–Np pairs at 8.07 Å and in all at 11.09 Å. The spins form alternating (001) layers, 6.8 Å apart. With its spins parallel, the net moment is 4.00 μB per formula unit, which counts the spin outside the spheres too.", "No state is clearly lower than this one, of those found from six collinear starts. The comparison of the orders puts this state 0.3 meV per Np above parallel spins. That is within these runs' error. The order that is lowest in rougher runs has no final run to set against this one, so the pattern of the opposed spins is in doubt.", "Parallel spins gain 63 meV per Np in a state that another run of the search reached, and that their final run lacks. The comparison of the orders is with that run, which has 24% of this state's k-points. Such a coarse mesh can put its energy several meV per magnetic atom off. So the difference isn't counted as a coupling of the spins, and parallel ones may lie lower still. Much of that gain may come from another filling of the f orbitals."]}}